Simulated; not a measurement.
{"title": "On GaF₃(01-12) at its sixfold site, one Ga atom takes 3 NMe₂ in exchange for the surface's halide", "sort": "ligand exchange", "process": "A model of a step in thermal atomic layer etching. Materials and reagents are varied systematically, so this pair needn't be a known or workable etch.", "surface": "GaF₃(01-12) at its sixfold site. The reacting atom is one of the top Ga atoms, chosen for its bonds to F. It starts with 6 F as neighbours, of which 1 F is terminal.", "notation": "Each energy is that of its equation's right side less the left, so it's negative where energy is released. What isn't in square brackets is a gas. NMe₂ is dimethylamide.", "series": [{"series": "On fluorides and fluorinated surfaces, a metal atom takes 3 NMe₂ in exchange for the surface's halide", "what_changes": "the surface", "here": "GaF₃(01-12) at its sixfold site"}, {"series": "On surfaces of GaF₃, a metal atom takes 3 NMe₂ in exchange for the surface's halide", "what_changes": "the face or the site", "here": "GaF₃(01-12) at its sixfold site"}, {"series": "On GaF₃(01-12) at its sixfold site, one Ga atom takes 3 of an anionic ligand in exchange for the surface's halide", "what_changes": "the ligand", "here": "NMe₂"}, {"series": "On GaF₃(01-12) at its sixfold site, one Ga atom takes one NMe₂ after another", "what_changes": "their number", "here": 3}, {"series": "On fluorides and fluorinated surfaces, a metal atom takes as many NMe₂ as its valence", "what_changes": "the surface", "here": "GaF₃(01-12) at its sixfold site"}], "method": {"slab": "The slab was cut from the crystal, at r²SCAN+rVV10's lattice, as a stoichiometric and nonpolar one whose ending the learned potential PET-MAD chose. Both its sides were relaxed in r²SCAN+rVV10 before its lowest atoms were held. For this record DFT relaxed all but the 56 held atoms of the slab's 192 (Ga₄₈F₁₄₄), in a periodic cell of 14.21 by 14.21 Å at 86° (2.01 nm²) that is 30 Å high.", "dft": "Plane-wave PAW DFT in our DFT code, with a cutoff of 570 eV (around which the plane waves fade out), the Γ point alone, Gaussian smearing of 0.02 eV and a dipole correction. Each gas is one molecule in a box, at the same cutoff. Structures were converged on r²SCAN+rVV10's own forces, to 0.03 eV/Å unless a doubt says otherwise, by our optimiser, in which a learned potential only chooses the next point. Each energy is then a single point with a search for lower electronic states, magnetic ones included. The values in HSE06-D3(BJ), rev-vdW-DF2, RPBE and ωB97M-V are such single points on r²SCAN+rVV10's structures, and not those methods' own minima or saddles. RPBE has no dispersion term, so can put a state that dispersion binds, as it does a large adsorbed molecule, far too high.", "search": "Each changed surface was searched with the potential PET-MAD-S 1.6, learned from r²SCAN without spin, with D3(BJ) added, in 432 to 816 relaxations from random starts, short hot dynamics, ligands placed anew and hops of anions. Only forms in which every ligand is whole and bonded to the reacting atom, and no other metal atom has moved by over 1.6 Å, were counted. Those counts include a deeper search, from new starts and with more moves of anions, for the surface with 2 NMe₂ on its Ga atom and 2 F fewer, the surface with 3 NMe₂ on its Ga atom and 3 F fewer and the surface without its Ga atom and 3 F. The vacancy was also searched without the limit on moves. More starts were then made from these states' forms and their relatives' (with other ligands, or more or fewer, on this slab or a like one), and most were first relaxed and ranked with a second learned potential. Such a start led DFT to the given form of [the surface with 2 NMe₂ on its Ga atom and 2 F fewer]. This record's counts and times leave out that ranking, and the starts that weren't kept. Molecules' shapes and spins were searched with the learned potential OrbMol-v2. DFT relaxed the lowest one or few of each, and its own lowest is given. A lower form may exist.", "crystal": "The bulk crystal is GaF₃ in the space group R-3c, relaxed in r²SCAN+rVV10, with a 5×5×5 mesh of k-points."}, "known_errors": ["This sort missed our check against the temperatures at which chlorosilanes and TiCl₄ begin to etch fluoride powders, which tests only an order. Over 17 cases, the energy of an atom's whole removal from one flat face in r²SCAN+rVV10 put 28 of 38 like pairs (74%) in the measured order, where the mark was 75% and chance gives 50%. Those cases rest on seven slabs, and no other ligand or sort of surface was tested.", "A search with twice the effort and another seed led DFT to a form of one of the changed surfaces over 0.1 eV lower in 11 of 46 repeated cases (by up to 1.33 eV). Those repeats were made without any deeper search. On halides, slabs with 1.5 to 2.1 times the atoms changed 12 cases' energies by 0.076 eV on average (2.1% of their mean size), and by at most 0.22. VASP, on the same structures and where it found the same total moments, changed 26 cases' energies by 0.035 eV on average (1.3% of their mean size), and by at most 0.18. A finer k-mesh changed 24 cases' energies by 0.007 eV on average (0.2% of their mean size), and by at most 0.08.", "With two or more ligands on the atom, one search alone can miss a far lower form. ", "Molecules and crystals passed our check of the changes between like cases, against measured or tabulated enthalpies, which include the vibrations that these energies lack. r²SCAN+rVV10's mean errors, with their shares of the enthalpies' mean size, were 0.17 eV (5%) for 19 sublimations of halides, 0.10 eV (9%) for 13 gaseous dimers and adducts, 0.31 eV (33%) for 9 gas reactions that each exchange two to four F for Cl (half of it from InF₃ alone) and 0.33 eV (35%) for 4 reactions that form gaseous acetylacetonates. In the first two groups its values mostly lie above the enthalpies. On r²SCAN+rVV10's structures the four shares were 4, 8, 50 and 52% in HSE06-D3(BJ); 11, 10, 39 and 46% in rev-vdW-DF2; 43, 42, 41 and 53% in RPBE; 4, 5, 35 and 24% in ωB97M-V.", "Energies are electronic ones, extrapolated to no smearing, with no zero-point, thermal or entropy terms and no spin–orbit coupling. They hold for this slab and coverage, and the slab's size wasn't varied for this case.", "These are differences between minima. No barrier was calculated, nor any decomposition of the ligands, and each gas is the one written molecule, though some would condense or form larger ones."], "values": [{"quantity": "energy to take up the last ligand from its acid", "definition": "[the surface with 2 NMe₂ on its Ga atom and 2 F fewer] + HNMe₂ → [the surface with 3 NMe₂ on its Ga atom and 3 F fewer] + HF", "eV": {"r²SCAN+rVV10": 0.3, "HSE06-D3(BJ)": 0.29, "rev-vdW-DF2": 0.31, "RPBE": 1.29, "ωB97M-V": 0.23}, "agreement": "The 4 methods with dispersion agree on the sign, and span 0.08 eV, or 27% of r²SCAN+rVV10's value. RPBE, without dispersion, has the same sign as r²SCAN+rVV10."}, {"quantity": "energy for the atom to leave with its ligands", "definition": "[the surface with 3 NMe₂ on its Ga atom and 3 F fewer] → [the surface without its Ga atom and 3 F] + Ga(NMe₂)₃", "eV": {"r²SCAN+rVV10": 5.35, "HSE06-D3(BJ)": 4.83, "rev-vdW-DF2": 4.55, "RPBE": 1.51, "ωB97M-V": 5.23}, "agreement": "The 4 methods with dispersion agree on the sign, and span 0.80 eV, or 15% of r²SCAN+rVV10's value. RPBE, without dispersion, has the same sign as r²SCAN+rVV10."}, {"quantity": "energy for the atom to leave as its plain halide", "definition": "[the starting surface] → [the surface without its Ga atom and 3 F] + GaF₃", "eV": {"r²SCAN+rVV10": 4.67, "HSE06-D3(BJ)": 4.11, "rev-vdW-DF2": 3.62, "RPBE": 2.06, "ωB97M-V": 4.39}, "agreement": "The 4 methods with dispersion agree on the sign, and span 1.05 eV, or 22% of r²SCAN+rVV10's value. RPBE, without dispersion, has the same sign as r²SCAN+rVV10."}, {"quantity": "energy of the whole removal from this site", "definition": "[the starting surface] + 3 HNMe₂ → [the surface without its Ga atom and 3 F] + Ga(NMe₂)₃ + 3 HF", "eV": {"r²SCAN+rVV10": 6.17, "HSE06-D3(BJ)": 5.46, "rev-vdW-DF2": 5.0, "RPBE": 3.95, "ωB97M-V": 5.8}, "agreement": "The 4 methods with dispersion agree on the sign, and span 1.17 eV, or 19% of r²SCAN+rVV10's value. RPBE, without dispersion, has the same sign as r²SCAN+rVV10."}, {"quantity": "energy of the vacancy's healing", "definition": "[the surface without its Ga atom and 3 F] → [the surface without its Ga atom and 3 F, with its other metal atoms free to change sites]", "eV": {"r²SCAN+rVV10": -0.97, "HSE06-D3(BJ)": -0.92, "rev-vdW-DF2": -0.96, "RPBE": -1.15, "ωB97M-V": -0.94}, "agreement": "The 4 methods with dispersion agree on the sign, and span 0.05 eV, or 5% of r²SCAN+rVV10's value. RPBE, without dispersion, has the same sign as r²SCAN+rVV10."}, {"quantity": "energy of the whole removal from the bulk crystal", "definition": "[one Ga atom's share of the bulk crystal] + 3 HNMe₂ → Ga(NMe₂)₃ + 3 HF", "eV": {"r²SCAN+rVV10": 4.43, "HSE06-D3(BJ)": 3.89, "rev-vdW-DF2": 3.59, "RPBE": 3.03, "ωB97M-V": 4.17}, "agreement": "The 4 methods with dispersion agree on the sign, and span 0.84 eV, or 19% of r²SCAN+rVV10's value. RPBE, without dispersion, has the same sign as r²SCAN+rVV10."}, {"quantity": "dimerisation energy of the product", "definition": "2 Ga(NMe₂)₃ → (Ga(NMe₂)₃)₂", "eV": {"r²SCAN+rVV10": -1.72, "HSE06-D3(BJ)": -1.63, "rev-vdW-DF2": -1.49, "RPBE": -0.44, "ωB97M-V": -1.75}, "agreement": "The 4 methods with dispersion agree on the sign, and span 0.26 eV, or 15% of r²SCAN+rVV10's value. RPBE, without dispersion, has the same sign as r²SCAN+rVV10."}, {"quantity": "energy to take up the last ligand from another reagent", "definition": "[the surface with 2 NMe₂ on its Ga atom and 2 F fewer] + Ga(NMe₂)₃ → [the surface with 3 NMe₂ on its Ga atom and 3 F fewer] + GaF(NMe₂)₂", "eV": {"r²SCAN+rVV10": -0.44, "HSE06-D3(BJ)": -0.39, "rev-vdW-DF2": -0.38, "RPBE": 0.38, "ωB97M-V": -0.46}, "agreement": "The 4 methods with dispersion agree on the sign, and span 0.08 eV, or 18% of r²SCAN+rVV10's value. RPBE, without dispersion, has the opposite sign to r²SCAN+rVV10."}, {"quantity": "energy of the whole removal from this site by that reagent", "definition": "[the starting surface] + 2 Ga(NMe₂)₃ → [the surface without its Ga atom and 3 F] + 3 GaF(NMe₂)₂", "eV": {"r²SCAN+rVV10": 3.97, "HSE06-D3(BJ)": 3.42, "rev-vdW-DF2": 2.92, "RPBE": 1.21, "ωB97M-V": 3.71}, "agreement": "The 4 methods with dispersion agree on the sign, and span 1.05 eV, or 26% of r²SCAN+rVV10's value. RPBE, without dispersion, has the same sign as r²SCAN+rVV10."}], "notes": ["In the search for the surface with 2 NMe₂ on its Ga atom and 2 F fewer, the learned potential met a form 1.80 eV below the given one, in which a ligand broke up or bonded to another atom than a metal's, and which DFT didn't calculate. That form was passed over, so the state may be metastable.", "With 2 NMe₂, the Ga atom has moved 3.2 Å from its site, and is already partly removed.", "In the search for the surface with 3 NMe₂ on its Ga atom and 3 F fewer, the learned potential met a form 0.68 eV below its own lowest, in which a ligand broke up or bonded to another atom than a metal's, and which DFT didn't calculate. That form was passed over, so the state may be metastable.", "With 3 NMe₂, the Ga atom has moved 3.3 Å from its site, and is already partly removed.", "The energies of leaving and removal are to the vacancy at the atom's own site. Adding the energy of healing gives them once its neighbours have moved."], "states": {"about": "All of these are r²SCAN+rVV10's, unless a key names another method. An atom's number is its place in the cell, and a bonded neighbour is any atom within about 1.3 times the sum of the covalent radii. A slab's gap and edges are those of the whole thin slab at its k-points, surface states and underside included, so they aren't the material's own. Where a molecule has no bound empty level, its LUMO is a state of its box. The dipole is the whole cell's, and is positive where its positive end is on top. Numbers differ from state to state. Positions are those of the reacting atom, its ligands and their bonded neighbours, or of the atoms around a vacancy, with the vacuum along +z.", "each": [{"state": "the starting surface", "formula": "Ga₄₈F₁₄₄", "bonded_neighbours_Å": {"Ga46": "F182 1.74, F141 1.92, F149 1.94, F171 1.94, F168 1.96, F128 1.96"}, "bonds_that_tie_it_to_the_surface_Å": {"Ga46": [1.92, 1.94, 1.94, 1.96, 1.96]}, "bader_charges_e": {"Ga46": 2.22}, "gap_eV": {"r²SCAN+rVV10": 4.49, "HSE06-D3(BJ)": 6.03}, "band_edges_from_the_vacuum_eV": {"r²SCAN+rVV10": {"highest_filled": -10.25, "lowest_empty": -5.76}, "HSE06-D3(BJ)": {"highest_filled": -11.43, "lowest_empty": -5.4}}, "dipole_e_Å": 0.0, "positions_Å": "Ga46 4.77 7.76 15.10; F128 5.06 7.21 13.24; F141 6.63 7.32 15.37; F149 4.32 5.91 15.44; F168 5.35 9.52 14.47; F171 2.97 8.10 14.45; F182 4.41 8.32 16.70"}, {"state": "the surface with 2 NMe₂ on its Ga atom and 2 F fewer", "formula": "Ga₄₈C₄H₁₂N₂F₁₄₂", "other_starts_relaxed_by_dft_lie_higher_by_eV": [0.08, 0.4], "bonded_neighbours_Å": {"Ga46": "F179 1.74, F141 1.88, N200 1.92, N191 1.93"}, "bonds_that_tie_it_to_the_surface_Å": {"Ga46": [1.88]}, "ligands'_bonds_to_metal_atoms_Å": ["NMe₂: N191–Ga34 1.97, N191–Ga46 1.93", "NMe₂: N200–Ga36 1.99, N200–Ga46 1.92"], "rise_from_its_starting_place_Å": 1.9, "bader_charges_e": {"Ga46": 1.91, "N191": -1.24, "N200": -1.25, "sum over the ligands": -0.71}, "gap_eV": {"r²SCAN+rVV10": 4.34, "HSE06-D3(BJ)": 5.45}, "dipole_e_Å": 1.48}, {"state": "the surface with 3 NMe₂ on its Ga atom and 3 F fewer", "formula": "Ga₄₈C₆H₁₈N₃F₁₄₁", "other_starts_relaxed_by_dft_lie_higher_by_eV": [0.31, 0.32, 0.35, 0.95], "bonded_neighbours_Å": {"Ga46": "F141 1.77, N199 1.95, N208 1.97, N190 1.98"}, "bonds_that_tie_it_to_the_surface_Å": {"Ga46": "none"}, "ligands'_bonds_to_metal_atoms_Å": ["NMe₂: N190–Ga34 1.97, N190–Ga46 1.98", "NMe₂: N199–Ga36 1.98, N199–Ga46 1.95", "NMe₂: N208–Ga31 1.97, N208–Ga46 1.97"], "rise_from_its_starting_place_Å": 2.02, "bader_charges_e": {"Ga46": 1.81, "N190": -1.23, "N199": -1.25, "N208": -1.24, "sum over the ligands": -1.09}, "gap_eV": {"r²SCAN+rVV10": 4.08, "HSE06-D3(BJ)": 5.18}, "band_edges_from_the_vacuum_eV": {"r²SCAN+rVV10": {"highest_filled": -8.46, "lowest_empty": -4.38}, "HSE06-D3(BJ)": {"highest_filled": -9.18, "lowest_empty": -4.0}}, "dipole_e_Å": 1.55, "positions_Å": "Ga31 8.24 7.76 14.83; Ga34 4.53 4.26 14.89; Ga36 8.21 4.16 15.05; Ga46 6.50 5.76 17.12; F141 6.33 6.02 18.86; N190 4.73 4.98 16.71; C191 3.64 5.92 17.12; C192 4.62 3.82 17.66; H193 3.89 6.35 18.10; H194 2.70 5.37 17.22; H195 3.51 6.72 16.40; H196 4.86 4.16 18.66; H197 5.29 3.02 17.36; H198 3.61 3.42 17.63; N199 8.07 4.61 16.98; C200 8.03 3.42 17.88; C201 9.21 5.44 17.47; H202 7.91 3.77 18.91; H203 8.96 2.87 17.79; H204 7.21 2.76 17.63; H205 10.11 4.82 17.54; H206 8.97 5.82 18.47; H207 9.43 6.27 16.82; N208 6.97 7.49 16.32; C209 7.38 8.39 17.47; C210 5.66 7.97 15.76; H211 6.77 8.15 18.33; H212 7.24 9.43 17.20; H213 8.43 8.21 17.72; H214 5.81 8.83 15.11; H215 5.01 8.28 16.57; H216 5.21 7.19 15.15"}, {"state": "HNMe₂", "formula": "C₂H₇N", "bonded_neighbours_Å": {"H1": "N2 1.01"}, "bader_charges_e": {"H1": 0.34, "N2": -1.03}}, {"state": "HF", "formula": "HF", "bonded_neighbours_Å": {"H1": "F2 0.92"}, "bader_charges_e": {"H1": 0.72, "F2": -0.72}}, {"state": "the surface without its Ga atom and 3 F", "formula": "Ga₄₇F₁₄₁", "other_starts_relaxed_by_dft_lie_higher_by_eV": [0.04, 0.28, 0.29, 0.38], "bonded_neighbours_Å": {"F178": "Ga34 1.86, Ga44 2.02", "F165": "Ga42 1.74", "F140": "Ga31 1.74", "F127": "Ga25 1.88, Ga34 1.93", "Ga34": "F147 1.80, F148 1.85, F178 1.86, F127 1.93, F170 1.94", "Ga44": "F168 1.84, F95 1.85, F171 1.87, F169 1.95, F178 2.02, F179 2.05", "Ga35": "F177 1.73, F162 1.84, F142 1.87, F149 1.89, F143 1.94"}, "gap_eV": {"r²SCAN+rVV10": 4.25, "HSE06-D3(BJ)": 5.78}, "dipole_e_Å": 0.52, "positions_Å": "Ga34 4.30 5.63 14.39; Ga35 4.36 0.48 15.04; Ga44 1.24 7.34 14.86; F127 5.02 6.93 13.16; F140 6.70 7.30 15.70; F165 5.46 9.54 14.65; F178 3.23 7.01 15.01"}, {"state": "Ga(NMe₂)₃", "formula": "GaC₆H₁₈N₃", "bonded_neighbours_Å": {"Ga1": "N11 1.81, N20 1.81, N2 1.81"}, "bader_charges_e": {"Ga1": 1.65, "N2": -1.27, "N11": -1.27, "N20": -1.27}, "homo_lumo_gap_eV": {"r²SCAN+rVV10": 4.3, "HSE06-D3(BJ)": 4.83}, "positions_Å": "Ga1 9.45 8.94 9.60; N2 9.19 8.81 7.81; C3 7.89 8.68 7.21; C4 10.26 8.85 6.84; H5 7.10 8.69 7.97; H6 7.79 7.74 6.64; H7 7.68 9.50 6.50; H8 10.17 9.71 6.16; H9 10.27 7.95 6.22; H10 11.23 8.92 7.34; N11 8.25 8.21 10.75; C12 8.05 8.68 12.10; C13 7.39 7.11 10.40; H14 8.70 9.53 12.31; H15 8.27 7.90 12.84; H16 7.01 9.00 12.26; H17 6.32 7.38 10.45; H18 7.53 6.25 11.08; H19 7.59 6.76 9.38; N20 10.92 9.78 10.25; C21 11.50 9.49 11.54; C22 11.63 10.82 9.53; H23 11.48 10.37 12.20; H24 12.56 9.19 11.44; H25 10.97 8.68 12.03; H26 11.65 11.75 10.10; H27 11.13 11.03 8.57; H28 12.67 10.54 9.31"}, {"state": "GaF₃", "formula": "GaF₃", "bonded_neighbours_Å": {"Ga1": "F4 1.72, F2 1.72, F3 1.72"}, "bader_charges_e": {"Ga1": 2.07, "F4": -0.69}}, {"state": "the surface without its Ga atom and 3 F, with its other metal atoms free to change sites", "formula": "Ga₄₇F₁₄₁", "other_starts_relaxed_by_dft_lie_higher_by_eV": [0.09, 0.1, 0.11, 0.23], "bonded_neighbours_Å": {"F168": "Ga31 1.72", "Ga31": "F168 1.72, F139 1.84, F138 1.90, F165 1.91, F127 2.01", "F165": "Ga42 1.85, Ga31 1.91", "F127": "Ga25 1.86, Ga31 2.01", "Ga34": "F140 1.72, F149 1.84, F147 1.87, F146 1.92, F171 1.93", "Ga36": "F177 1.76, F146 1.85, F89 1.87, F101 1.88, F104 1.91", "Ga44": "F95 1.85, F170 1.86, F169 1.89, F172 1.95, F97 1.98, F96 1.99", "Ga15": "F174 1.71, F179 1.89, F137 1.90, F99 1.91, F95 1.92"}, "gap_eV": {"r²SCAN+rVV10": 4.44, "HSE06-D3(BJ)": 5.98}, "dipole_e_Å": 0.3}, {"state": "(Ga(NMe₂)₃)₂", "formula": "Ga₂C₁₂H₃₆N₆", "other_starts_relaxed_by_dft_lie_higher_by_eV": [0.05], "bonded_neighbours_Å": {"Ga1": "N20 1.84, N11 1.86, N2 2.02, N48 2.02", "Ga29": "N39 1.85, N30 1.86, N48 2.02, N2 2.03"}, "bader_charges_e": {"Ga1": 1.71, "Ga29": 1.71, "N48": -1.24}}, {"state": "GaF(NMe₂)₂", "formula": "GaC₄H₁₂N₂F", "bonded_neighbours_Å": {"Ga1": "F2 1.76, N3 1.79, N12 1.79"}, "bader_charges_e": {"Ga1": 1.75, "F2": -0.75, "N12": -1.28}}]}, "run_times": ["r²SCAN+rVV10 relaxation in our DFT code, with the learned potential PET-MAD choosing the steps, 19 runs (188 to 216 atoms): 59 to 944 s each on 16 vCPUs (AMD EPYC, AMD EPYC 9755, Intel Xeon).", "r²SCAN+rVV10 single point in our DFT code, with a search for lower electronic states, 19 runs (188 to 216 atoms): 106 to 385 s each on 16 vCPUs (AMD EPYC, AMD EPYC 9755, Intel Xeon, Intel Xeon 6975P-C).", "search for low forms with the learned potential PET-MAD and D3(BJ), 10 runs (188 to 216 atoms): 2,252 to 7,523 s each on 16 vCPUs (AMD EPYC, Intel Xeon).", "rev-vdW-DF2 single point in our DFT code, with a search for lower electronic states, 5 runs (188 to 216 atoms): 71 to 241 s each on 16 vCPUs (AMD EPYC, AMD EPYC 9755, Intel Xeon).", "RPBE single point in our DFT code, with a search for lower electronic states, 5 runs (188 to 216 atoms): 50 to 232 s each on 16 vCPUs (AMD EPYC, AMD EPYC 9755, Intel Xeon).", "HSE06-D3(BJ) single point in our DFT code, with a search for lower electronic states (192 atoms): 21 s on one H200.", "ωB97M-V single point in our DFT code, with a search for lower electronic states (192 atoms): 58 s on one H200.", "HSE06-D3(BJ) single point in our DFT code, with a search for lower electronic states, 2 runs (208 to 216 atoms): 24 to 29 s each on one H100.", "ωB97M-V single point in our DFT code, with a search for lower electronic states, 4 runs (188 to 216 atoms): 56 to 66 s each on one H100.", "search for a molecule's low forms with the learned potential OrbMol-v2, 6 runs (2 to 55 atoms): 16 to 737 s each on 8 vCPUs (AMD EPYC, Intel Xeon).", "r²SCAN+rVV10 relaxation of a molecule in our DFT code, with the learned potential OrbMol-v2 choosing the steps, 7 runs (2 to 56 atoms): 12 to 121 s each on 16 vCPUs (AMD EPYC, Intel Xeon).", "r²SCAN+rVV10 single point of a molecule in our DFT code, with a search for lower electronic states, 3 runs (2 to 10 atoms): 29 to 39 s each on 8 vCPUs (AMD EPYC).", "rev-vdW-DF2 single point of a molecule in our DFT code, with a search for lower electronic states, 3 runs (2 to 10 atoms): 18 to 26 s each on 8 vCPUs (AMD EPYC).", "RPBE single point of a molecule in our DFT code, with a search for lower electronic states, 3 runs (2 to 10 atoms): 9 to 13 s each on 8 vCPUs (AMD EPYC).", "HSE06-D3(BJ) single point of a molecule in our DFT code, with a search for lower electronic states, 3 runs (2 to 10 atoms): 19 to 29 s each on 8 vCPUs (AMD EPYC).", "ωB97M-V single point of a molecule in our DFT code, with a search for lower electronic states, 3 runs (2 to 10 atoms): 61 to 83 s each on 8 vCPUs (AMD EPYC).", "HSE06-D3(BJ) single point in our DFT code, with a search for lower electronic states, 2 runs (188 atoms): 686 to 738 s each on 16 vCPUs (AMD EPYC, Intel Xeon).", "a run of our DFT code that needed more memory, 3 runs (56 to 188 atoms): 511 to 1,726 s each on 16 vCPUs (AMD EPYC 9755, Intel Xeon).", "r²SCAN+rVV10 single point of a molecule in our DFT code, with a search for lower electronic states, 4 runs (20 to 56 atoms): 36 to 142 s each on 16 vCPUs (AMD EPYC, Intel Xeon).", "rev-vdW-DF2 single point of a molecule in our DFT code, with a search for lower electronic states, 3 runs (20 to 56 atoms): 24 to 52 s each on 16 vCPUs (AMD EPYC, Intel Xeon).", "RPBE single point of a molecule in our DFT code, with a search for lower electronic states, 3 runs (20 to 56 atoms): 15 to 60 s each on 16 vCPUs (AMD EPYC, AMD EPYC 9755).", "HSE06-D3(BJ) single point of a molecule in our DFT code, with a search for lower electronic states, 2 runs (20 to 28 atoms): 13 to 15 s each on one H200.", "ωB97M-V single point of a molecule in our DFT code, with a search for lower electronic states, 2 runs (20 to 28 atoms): 17 to 29 s each on one H200.", "HSE06-D3(BJ) single point of a molecule in our DFT code, with a search for lower electronic states (56 atoms): 196 s on 16 vCPUs (Intel Xeon).", "ωB97M-V single point of a molecule in our DFT code, with a search for lower electronic states (56 atoms): 394 s on 32 vCPUs (Intel Xeon).", "r²SCAN+rVV10 single point of the bulk crystal in our DFT code, with a search for lower electronic states (8 atoms): 5 s on 16 vCPUs (AMD EPYC).", "rev-vdW-DF2 single point of the bulk crystal in our DFT code, with a search for lower electronic states (8 atoms): 5 s on 16 vCPUs (AMD EPYC).", "RPBE single point of the bulk crystal in our DFT code, with a search for lower electronic states (8 atoms): 4 s on 16 vCPUs (AMD EPYC).", "HSE06-D3(BJ) single point of the bulk crystal in our DFT code, with a search for lower electronic states (8 atoms): 56 s on 16 vCPUs (AMD EPYC).", "ωB97M-V single point of the bulk crystal in our DFT code, with a search for lower electronic states (8 atoms): 18 s on one H200."]}